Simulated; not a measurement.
{"formula": "Rb2Zn5Sb4", "space_group": "Cmcm", "property": "plasma frequency and Fermi velocity", "method": {"name": "r²SCAN+rVV10", "program": "The DFT code and BoltzTraP2 26.3.1", "known_error": "In our tests on 28 metals, its plasma frequencies missed the measured ones by 13% in the median and were mostly too high, most of all in the magnets Fe and FeSn, at 1.7 and 2.6 times the measured."}, "notes": ["BoltzTraP2 interpolated the bands from 455 irreducible k-points. The sums over the Fermi surface are at 300 K, without spin–orbit coupling. The plasma frequency is Drude's, unscreened. All electrons are taken to have one mean free path λ, which isn't calculated. Correlations that make electrons heavier are left out."], "caution": "Some of these results are doubtful; see the notes after them.", "structure": {"cell": {"a": 12.339, "b": 7.53, "c": 12.392}, "sites": [["Rb", "8e", 0.2247, 0, 0], ["Zn", "4c", 0, 0.0064, 0.25], ["Zn", "8f", 0, 0.3426, 0.6102], ["Zn", "8g", 0.1403, 0.3953, 0.25], ["Sb", "8f", 0, 0.2751, 0.0986], ["Sb", "8g", 0.1597, 0.761, 0.25]], "relaxed_in": "r²SCAN+rVV10", "starting_structure": "a measured one from the Crystallography Open Database"}, "values": {"plasma_frequency_eV": 0.57, "rms_fermi_velocity_1e5_m_per_s": 3.76, "resistivity_times_mean_free_path_1e-16_ohm_m2": 691, "lowest_plasma_frequency_eV": 0.46, "highest_plasma_frequency_eV": 0.66, "resistivity_times_mean_free_path_along_best_axis_1e-16_ohm_m2": 465, "resistivity_times_mean_free_path_along_worst_axis_1e-16_ohm_m2": null}, "ground_state": {"method": "r²SCAN+rVV10", "program": "dft", "energy_above_hull_meV_per_atom": 0, "magnetic_order": "none"}, "notes_on_the_results": {"notes": ["The plasma frequency is 0.66 eV along a, 0.56 along c and 0.46 along b, with a root mean square of 0.57. On their own k-mesh, these sums have 0.023 states per eV and atom at the Fermi level.", "The resistivity times λ is 465 × 10⁻¹⁶ Ω m² along a, 800 along c and 1100 along b, with a harmonic mean of 691. A product of over 999 isn't given as a value, since it is only rough, and the k-mesh's noise can make it far too low.", "In this method it has few carriers, whose number rests on a slight overlap of the bands, so these figures are only rough.", "The remaining notes are on the crystal's structure and ground state.", "The ground state's bands, in r²SCAN+rVV10, touch or overlap only slightly, and that functional can close a real gap."]}, "run_times": {"this_property": ["r²SCAN+rVV10 single point with band energies, 7 runs (22 atoms, 96 k-points): from 17 s (bands at 32 k-points) to 69 s (bands at 320 k-points) on 16 vCPUs (AMD EPYC), summing to 6.4 min.", "BoltzTraP2, band interpolation and Boltzmann transport, 4 runs (22 atoms, 6 bands): from 2 s (32 irreducible k-points) to 3 s (455 irreducible k-points) on 4 vCPUs (AMD EPYC), summing to 10 s.", "Together these used 1.7 vCPU-hours."]}}